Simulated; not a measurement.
{"formula": "Ni2HfSn", "space_group": "Fm-3m", "property": "relaxed structure and ground state", "method": {"name": "r²SCAN0", "program": "dft", "in_general": "The crystal is relaxed with density functional theory in a plane-wave PAW code, using r²SCAN0, a hybrid of r²SCAN with a quarter of exact exchange, with spin. DFT starts from a learned potential's guess (PET-MAD or PET-OMat) where that lies near the starting structure, and from the starting structure too where the guess goes far. A few collinear magnetic orders are tried wherever a moment survives, and the relaxation keeps the starting symmetry unless such an order lowers it. All this is at 0 K, for perfectly ordered crystals, without zero-point energy, spin–orbit coupling, a Hubbard U or long-range dispersion forces. Here r²SCAN relaxes each crystal first and searches its magnetic orders. r²SCAN0 then relaxes it again on a coarser k-mesh, and its energy is corrected to the usual mesh by the change that r²SCAN shows between the two. In HSE06, where we tested it, that leaves an error of about 2 meV per atom in an insulator, and up to 20 in a metal. Where both functionals give a crystal no moments and a gap of over 0.15 eV, and r²SCAN shows that the coarser mesh displaces its structure, that is corrected in the same way.", "caveats": ["Elemental Ni's magnetic order and energy are in doubt, since its d orbitals have several states. In our tests in HSE06, a ferromagnet of lower symmetry lay 0.05 eV per atom below the cubic one that was compared."]}, "notes": ["r²SCAN0 began from r²SCAN's result, and ran on a coarser k-mesh. Its energy is corrected to the usual mesh by the change that r²SCAN shows between the two, which in a metal leaves it uncertain by 5 to 20 meV per atom.", "Elemental Ni's magnetic order and energy are in doubt, since its d orbitals have several states. In our tests in HSE06, a ferromagnet of lower symmetry lay 0.05 eV per atom below the cubic one that was compared."], "structure": {"cell": {"a": 6.197}, "sites": [["Ni", "8c", 0.25, 0.25, 0.25], ["Hf", "4a", 0, 0, 0], ["Sn", "4b", 0.5, 0.5, 0.5]], "relaxed_in": "r²SCAN0", "starting_structure": "a measured one from the Crystallography Open Database", "before_relaxation": {"space_group": "Fm-3m", "cell": {"a": 6.24}, "sites": [["Ni", "8c", 0.25, 0.25, 0.25], ["Hf", "4a", 0, 0, 0], ["Sn", "4b", 0.5, 0.5, 0.5]]}}, "values": {"volume_Å3_per_atom": 14.87, "density_g_per_cm3": 11.57, "formation_energy_eV_per_atom": -0.488, "band_gap_eV": 0.0, "magnetic_order": "none"}, "measured": ["Measured at an unlisted temperature: a = 6.240 Å (Journal of Magnetism and Magnetic Materials 30, 374, 1983; COD 1523151). The relaxed volume is 2.0% smaller."], "notes_on_the_results": {"notes": ["Relaxed Ni₂HfSn: space group Fm-3m, 4 atoms in the primitive cell, 14.87 Å³ per atom, 11.57 g/cm³", "Neighbours: Ni has 4 Sn at 2.68 Å, 4 Hf at 2.68 Å and 6 Ni at 3.10 Å. Hf has 8 Ni at 2.68 Å and 6 Sn at 3.10 Å. Sn has 8 Ni at 2.68 Å and 6 Hf at 3.10 Å.", "Formation energy: −0.488 eV per atom, from fcc Ni (space group Fm-3m, antiferromagnetic in the lowest state that our search found in r²SCAN0, unlike the real metal), hcp Hf (space group P6_3/mmc) and grey Sn (space group Fd-3m).", "Magnetism: no moments. No lower state with moments came from a search in r²SCAN, or from a start with high spins in r²SCAN0.", "r²SCAN had relaxed the crystal to 15.09 Å³ per atom.", "Band gap (r²SCAN0): none, so it is a metal."]}, "run_times": {"this_calculation": ["r²SCAN single point, 6 runs (4 atoms): from 3 s (5×5×5 k-mesh, spin-polarised) to 12 s (15×15×15 k-mesh) on 4 vCPUs (Intel Xeon), summing to 39 s.", "r²SCAN relaxation, 2 runs (4 atoms, 4 steps): 5 s (9×9×9 k-mesh) and 13 s (15×15×15 k-mesh) on 4 vCPUs (Intel Xeon).", "r²SCAN0 single point, 3 runs (4 atoms, 7×7×7 k-mesh): from 34 s to 98 s (spin-polarised) on 16 vCPUs (AMD EPYC), summing to 3.4 min.", "r²SCAN0 relaxation (4 atoms, 7×7×7 k-mesh, 4 steps): 5.9 min on 16 vCPUs (Intel Xeon).", "Together these used 2.5 vCPU-hours."]}}